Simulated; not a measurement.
{"formula": "Y3Al5O12", "space_group": "Ia-3d", "property": "point defect", "of": {"defect": "Mg on Y's site"}, "method": {"name": "DD-RSH-CAM supercell at one k-point, with the atoms relaxed from where r²SCAN left them after a search in PBEsol, and corrected for its size, with r²SCAN's changes of energy in a larger supercell of 160 atoms", "program": "VASP 6.6.1, with our DFT code for the band gap and the permittivities, and pydefect 0.10.1 for the correction", "known_error": "Four deep acceptors' levels were 0.4 to 1.2 eV deeper than measured; those tests had no larger supercell and no relaxation in the hybrid."}, "notes": ["The remaining notes are on the crystal's structure and ground state.", "The gap in r²SCAN is typically 20 to 30% too narrow, by our tests."], "caution": "Some of these results are doubtful; see the notes after them.", "structure": {"cell": {"a": 12.01}, "sites": [["Y", "24c", 0.125, 0, 0.25], ["Al", "16a", 0, 0, 0], ["Al", "24d", 0.375, 0, 0.25], ["O", "96h", 0.0307, 0.0504, 0.6489]], "relaxed_in": "r²SCAN", "starting_structure": "a measured one from the Crystallography Open Database"}, "values": {"host_band_gap_eV": 8.15, "stable_charges": [3, 2, 1, 0, -1], "transition_levels": [{"charges": "+3/+2", "above_valence_band_eV": 1.27, "below_conduction_band_eV": 6.88}, {"charges": "+2/+1", "above_valence_band_eV": 1.52, "below_conduction_band_eV": 6.63}, {"charges": "+1/0", "above_valence_band_eV": 1.87, "below_conduction_band_eV": 6.27}, {"charges": "0/-1", "above_valence_band_eV": 2.5, "below_conduction_band_eV": 5.65}], "capture_of_a_carrier": {"charge_before": 0, "captures": "electron", "zero_phonon_line_eV": 5.65, "relaxation_energy_eV": 1.57, "mean_phonon_energy_meV": 68, "huang_rhys_factor": 23.2, "classical_barrier_to_nonradiative_capture_eV": 2.64, "emission_peak_if_radiative_eV": 4.07, "emission_width_at_300_K_eV": 0.83}}, "ground_state": {"method": "r²SCAN", "program": "our DFT code", "energy_above_hull_meV_per_atom": 0, "magnetic_order": "none"}, "notes_on_the_results": {"notes": ["Charges from +3 to −1 were calculated, in a supercell of 80 atoms whose images lie 10.4 Å apart. There, at one mean-value k-point, away from Γ, VASP relaxed 26 defect structures with PBEsol, and then, with r²SCAN, the best at each charge that the defect held. A relaxation stops, often at its first step in the second functional, once it is predicted to gain under 4 meV more in the first or 8 meV in the second, and that gain is counted. One that runs out of steps may have up to 50 meV left. The size correction (after Kumagai and Oba) uses a static permittivity of 11.1.", "VASP then relaxed the perfect cell and six of the defect's structures in DD-RSH-CAM, on the same lattice. The perfect cell's atoms moved by up to 0.02 Å, which gained 0.06 eV, and the defect's structures were given the same moves beforehand. The valence-band top is the perfect cell's highest level, moved by r²SCAN's step from its k-point to the true top. The gap of 8.15 eV is DD-RSH-CAM's by our DFT code on r²SCAN's structure, plus the 0.04 eV by which relaxing widened it at the cell's k-point. DD-RSH-CAM's share of exact exchange falls from 100% at short range to 29% at long range, which is the inverse of the crystal's electronic permittivity, and is half way between at 0.3 Å.", "With r²SCAN, VASP also relaxed the states that are stable or nearly so in a larger supercell, of 160 atoms whose images lie 12.0 Å apart, and corrected them likewise. That changed their energies by 0.00 eV at +1, 0.00 eV at 0 and 0.00 eV at −1. DD-RSH-CAM wasn't run in that cell, and its energies at those charges are given the same changes.", "As the Fermi level rises through the gap, the defect's charge goes from +3 to +2, then +1, then 0, then −1. (+3/+2) lies 1.27 eV above the valence-band top and 6.88 eV below the conduction-band bottom. (+2/+1) lies 1.52 eV above the valence-band top and 6.63 eV below the conduction-band bottom. (+1/0) lies 1.87 eV above the valence-band top and 6.27 eV below the conduction-band bottom. (0/−1) lies 2.50 eV above the valence-band top and 5.65 eV below the conduction-band bottom.", "Counting from the valence-band top, the study from r²SCAN's energies, in HSE06's gap of 6.3 eV, has (+1/0) unsettled at 0.14 eV; (0/−1) at 1.63 eV. That puts (0/−1) 4.63 eV below HSE06's conduction-band bottom. That study's energy at a charge of 0 isn't plain r²SCAN's, whose self-interaction tends to spread a carrier. The trapped hole's energy is taken from its orbital, as calculated in the same structure without that carrier.", "At a charge of −1, it has 8 O at 2.22 to 2.55 Å, where Y had 8 O at 2.30 to 2.45 Å. At a charge of 0, with one unpaired electron and 82% of the atoms' spin on one O, it has 5 O at 2.03 to 2.19 Å, where Y had 8 O at 2.30 to 2.45 Å (of which 3 O are now 2.85 to 3.06 Å away), and lies 0.6 Å off the site. At a charge of +1, it has 6 O at 2.13 to 2.44 Å, where Y had 8 O at 2.30 to 2.45 Å (of which 2 O are now 2.66 Å away), and lies 0.4 Å off the site, and 2 O atoms have moved 0.8 Å off their sites. At a charge of +2, with one unpaired electron and 81% of the atoms' spin on one O, it has 6 O at 2.05 to 2.21 Å, where Y had 8 O at 2.30 to 2.45 Å (of which 2 O are now 2.72 to 3.14 Å away), and lies 0.5 Å off the site, and one O atom has moved 1.4 Å towards the defect's site. At a charge of +3, with two unpaired electrons and 74% of the atoms' spin on two O, it has 6 O at 1.96 to 2.19 Å, where Y had 8 O at 2.30 to 2.45 Å (of which 2 O are now 2.83 to 3.21 Å away), and lies 0.7 Å off the site, and one O atom has moved 1.5 Å towards the defect's site.", "The defect's own relaxation in DD-RSH-CAM gained 0.98 eV at +3, 0.26 eV at +2, 0.16 eV at +1, 0.08 eV at 0 and 0.01 eV at −1. With self-interaction taken out, the study in r²SCAN traps a hole 1.63 eV from the valence-band top, at a charge of 0. Methods can differ by half an eV or more on such a carrier, even on one structure.", "At a charge of 0 the defect can capture an electron from the conduction-band bottom, which frees 5.65 eV. The atoms then move, by 3.8 amu^½ Å in mass-weighted distance, and give 1.57 eV to phonons, so the emission peaks at 4.07 eV. Of that relaxation, 0.41 eV is the correction for the cell's size, mostly for the ions' polarisation beyond it. The motion and its forces are only those within the cell. By the forces that set off that motion, the phonons' mean energy is 68 meV, and so the Huang–Rhys factor is 23. That makes the band 0.77 eV wide at half its height in the cold, and 0.83 eV at 300 K. The two states' parabolas cross 2.6 eV up, which is the classical barrier to capture without light. Any error in DD-RSH-CAM's gap passes into these energies. Stiff modes rule the phonons' mean energy, so the Huang–Rhys factor is a lower bound. This hybrid's light wasn't checked against measurement.", "Each charge's spin was chosen in PBEsol, at a k-point that splits degenerate levels, so a higher one may be the true one. This Mg has no valence electron left to give once the defect's charge is −1, so at +1 the further holes are on the host's atoms, some of which may have formed a new bond. Only the nearest neighbours are listed, so longer bonds may be left out.", "In the study in r²SCAN, the last hole at a charge of +1 is bound hardly more deeply, if at all, than one that traps itself in the perfect crystal, which gains 0.69 eV with its self-interaction avoided. So it may belong or pass to the host, and that charge may not be stable. In our tests on nine oxides of Zn, Cd or main-group metals, DD-RSH-CAM's gap was always wider than the measured one, by 0.7 eV on average. So this gap may be too wide, and levels may lie nearer one edge or both than is given."]}, "run_times": {"this_property": ["Our DFT code, r²SCAN DFPT permittivity and Born charges with their ground state (80 atoms, 3×3×3 k-mesh, further k-points of its own for the field's response): 52 s on 16 vCPUs (Intel Xeon).", "Our DFT code, RPA@r²SCAN dielectric matrix at one q-point with its ground state (80 atoms, 1 k-point, 3,614 empty bands, 100 eV screening cutoff): 3.1 min on 16 vCPUs (AMD EPYC).", "Our DFT code, DD-RSH-CAM single point (80 atoms, 2×2×2 k-mesh): 2.1 min on 16 vCPUs (AMD EPYC).", "Our DFT code, DD-RSH-CAM's screened stand-in single point with band energies (80 atoms, 2×2×2 k-mesh, bands at 1 k-point): 2.2 min on 32 vCPUs (AMD EPYC).", "Our DFT code, r²SCAN single point (80 atoms, 3×3×3 k-mesh): 9 s on 16 vCPUs (AMD EPYC).", "Our DFT code, HSE06 single point with band energies (80 atoms, 2×2×2 k-mesh, bands at 1 k-point): 2.5 min on 32 vCPUs (AMD EPYC).", "Our DFT code, r²SCAN single point with band energies (80 atoms, 3×3×3 k-mesh, bands at 4 k-points): 14 s on 16 vCPUs (AMD EPYC).", "Our DFT code, r²SCAN DFPT Γ-point phonons, permittivity and Born charges with their ground state (80 atoms, 3×3×3 k-mesh, further k-points of its own for the field's response): 4.8 min on 16 vCPUs (AMD EPYC).", "pydefect, finite-size charge corrections, 42 runs: 1 to 3 s each on 4 vCPUs, summing to 88 s.", "Its runs, timed or not, include those on the perfect crystal, and the semilocal search for the defect's structures."]}}